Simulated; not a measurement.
{"formula": "CaTiO3", "space_group": "Imma", "property": "electronic permittivity and Born charges", "method": {"name": "HSE06 perturbation theory, with the ions held, on the structure from r²SCAN", "program": "dft", "known_error": "In our tests of HSE06 on 19 crystals without moments, the electronic permittivity was typically 2% from the measured one, and at worst 35% too low."}, "notes": ["The indices and the reflectance, at normal incidence, hold well below the gap and above the vibrations, and the polarisability is by Clausius and Mossotti's relation. A single permittivity is a mean over directions, and the single index and the reflectance follow from the mean electronic permittivity. The principal indices are listed lowest first, and the birefringence is their spread.", "Tensors have x along a and y in the plane of a and b, and a Born tensor is that of the atom at its site's listed position, with a row for each direction of the field. An element's sites are numbered in the structure's order.", "The remaining notes are on the crystal's structure and ground state.", "The gap in r²SCAN is typically 20 to 30% too narrow, by our tests."], "caution": "Some of these results are doubtful; see the notes after them.", "values": {"electronic_permittivity": 5.04, "refractive_index": 2.24, "principal_refractive_indices": [2.238, 2.246, 2.25], "birefringence": 0.012, "reflectance_below_the_gap": 0.147, "electronic_polarisability_Å3_per_formula_unit": 7.66, "electronic_permittivity_tensor": [[5.01, 0, 0], [0, 5.06, 0], [0, 0, 5.04]], "born_charges_e": [{"site": "Ca", "mean": 2.44, "tensor": [[2.44, 0, 0], [0, 2.36, 0], [0, 0, 2.52]]}, {"site": "Ti", "mean": 6.67, "tensor": [[6.59, 0, 0], [0, 6.72, -0.63], [0, 0.87, 6.7]]}, {"site": "O1", "mean": -3.04, "tensor": [[-1.78, 0, 0], [0, -5.27, 0], [0, 0, -2.07]]}, {"site": "O2", "mean": -3.03, "tensor": [[-3.62, 0, -1.74], [0, -1.91, 0], [-1.65, 0, -3.57]]}]}, "measured": ["Measured on CaTiO3 (Pnma): electronic permittivity 6 (square of refractive index).", "Measured on CaTiO3 (Pnma): electronic permittivity 5.7 (single crystal, infrared reflectivity fit).", "Measured on CaTiO3 (perovskite, orthorhombic, Pnma): refractive index 2.38 (at 589 nm).", "Measured on CaTiO3 (perovskite, Pnma): refractive index 2.38 (at 589 nm, single value).", "Measured on CaTiO3 (perovskite, orthorhombic, Pnma): size of the birefringence 0.002 (single crystal, at 589 nm).", "Measured on CaTiO3 (perovskite, Pnma): size of the birefringence 0.017 (at 589 nm)."], "structure": {"cell": {"a": 5.422, "b": 7.601, "c": 5.431}, "sites": [["Ca", "4e", 0, 0.25, 0.4881], ["Ti", "4a", 0, 0, 0], ["O", "4e", 0, 0.25, 0.9159], ["O", "8g", 0.25, 0.0456, 0.25]], "relaxed_in": "r²SCAN", "starting_structure": "a calculated one from the Materials Project"}, "ground_state": {"method": "r²SCAN", "program": "dft", "energy_above_hull_meV_per_atom": 12, "magnetic_order": "none"}, "notes_on_the_results": {"notes": ["The structure's stability wasn't tested in HSE06. In r²SCAN a vibration at Γ is imaginary, at 65i cm⁻¹.", "The remaining notes are on the crystal's structure and ground state.", "The crystal lies 12 meV per atom above another structure of this formula, a measured one (COD 1567488) in space group Pnma."]}, "run_times": {"this_property": ["HSE06 single point (10 atoms, 48 k-points): 11 s on 16 vCPUs (Intel Xeon).", "HSE06 DFPT permittivity and Born charges with their ground state (10 atoms, 48 k-points, further k-points of its own for the field's response): 25 s on 16 vCPUs (AMD EPYC).", "Together these used 9.6 vCPU-minutes."]}}